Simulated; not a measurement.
{"case": "Fe as an interstitial at the interface of SiO₂ on Si(110), graded model", "method": "The results below are calculated by density functional theory, and not measured. Each follows the name of its functional. The learned potential PET-MAD relaxed 260 starting structures. From its lowest, the roomiest holes, forms found in other regions and displacements of the best, r²SCAN in our DFT code (PAW, 500 eV, Gaussian smearing of 0.1 eV) relaxed 48 to 0.02 eV/Å on a shifted 3×3 k-mesh, and gave the listed sites' values on 6×5. The slab has a dipole correction. Its two ends are held, at the distance that PET-MAD's relaxation or else the clean cell gave, unless r²SCAN's stress across it was over 0.3 GPa and so reset that. HSE06, also in our DFT code, ran on the whole cell at r²SCAN's structures. Its value is its difference from r²SCAN on 3×3, added to r²SCAN's. Taking that on 2×2 instead moves the energies and shifts that are given by up to 0.01 eV. For the lower density, only each region's lowest site, and any undistorted rival of a distorted one, were relaxed again by r²SCAN in a wider cell, with spin where they had it and values on 3×3. The meshes leave a change of under about 0.03 eV between the densities unresolved. A site has spin only where a moment is given, but HSE06 also allows it on the others that have no wide gap. Nothing has spin–orbit coupling.", "check_against_measurements": "This method failed its check against measurements: at Si/SiO₂, r²SCAN missed six segregation energies from silicon's interior by 0.46 eV (root mean square), binding all five donors and acceptors 0.4 to 0.5 eV too weakly, and HSE06 did no better. Four energies that involve the oxide's interior put the dopant 2.5 to 4.6 eV too high there, and five potential steps missed measured changes in the band offset, mostly at unknown densities of dopant, by 1.06 eV, against 0.64 eV for guessing no change. No measurement tested the offsets themselves, which site is lowest, or any interface but SiO₂ on Si and on SiC.", "numerical_checks": "In 13 cases at insulators, r²SCAN single points in VASP came within 0.06 eV of our DFT code's for one segregation energy each and any shift, and a finer k-mesh moved those by up to 0.03 eV. A longer search found one lower site for that energy, of N by 0.18 eV, and a form of Se in Si that only a dense sheet can take.", "limits": "This is one ordered interface at 0 K, with one dopant atom in each cell. It has no steps, dislocations, vacancies, clusters or second phases, which can dominate a real sample, and nothing tests whether so much of the dopant would dissolve.", "interface": "Calculated figures here are r²SCAN's, unless another method is named. The slab has 30 Å of Si(110), at r²SCAN's lattice constant (a = 5.444 Å), under 16 Å of SiO₂. The oxide is one small network of SiO₄ tetrahedra, of about 2.3 g/cm³ on average, which stands in for the glass but repeats with the cell. The middle of its widest cage is about 2.9 Å from the nearest atom. No bond dangles, and hydrogen closes both outer faces. The cell has six Si atoms that bond both to O and to the semiconductor, with which they are counted. They lie over 1.9 Å of height, and of them four have one O neighbour and two have three O neighbours. Three O atoms each bridge two of them. It is from 176 networks that were annealed by switching bonds under a model of springs. Of the denser ones with this bonding, the learned potential PET-MAD picked and annealed four of low energy, and r²SCAN's energies chose among those. A real interface has many local structures, and this is only one. It was relaxed in r²SCAN with its top free, and its outer atoms at both ends are held from then on. Two dozen coolings of 3 ps with PET-MAD, which began at 700 to 1900 K, all returned to it.", "definitions": "The segregation energy is that of the cell with Fe on the lowest site found at the interface, less that with it on the lowest found in one side's interior, both as an interstitial. It is negative where the dopant prefers the interface, which reaches from about 4.1 Å under the boundary to 3.4 Å over it. The boundary is the height at which Si, below, meets SiO₂. The energies in sites count from that lowest site at the interface. Every cell is neutral and has one dopant, so in an interior too the dopants form a sheet. Its carriers can pass to the other side, 1 to 2 nm away, so that reference isn't a bulk crystal's at a set Fermi level. The shift, or potential step, is the rise that the dopant gives to the bands of SiO₂ against those of Si, from the electrostatic potential at each side's deep atoms. Fe was also tried in place of O or Si, with DFT only where the potential put that near the lowest. Sites that replace different atoms are compared at the chemical potentials that the crystals Si and SiO₂ set, which is the oxygen-poor limit, with silica or germania in the quartz form.", "dopant_density_in_1e14_per_cm2": 1.59, "segregation_energy_eV": {"from the interior of Si": {"r2SCAN": 0.02, "HSE06": 0.01}, "from the interior of SiO₂": {"r2SCAN": null, "HSE06": null}}, "potential_step_eV": {"r2SCAN": 0.0, "HSE06": 0.01}, "lowest_site_at_the_interface": {"relaxed_in": "r2SCAN", "place": "the interface", "sort": "as an interstitial", "height_over_the_boundary_A": -3.1, "neighbours": "9 Si at 2.35 to 2.76 Å", "moment_muB": {"r2SCAN": 2.0}}, "partition_energy_eV": {"inside SiO₂ less inside Si": {"r2SCAN": null, "HSE06": null}}, "at_a_lower_density_in_r2SCAN": {"dopant_density_in_1e14_per_cm2": 0.8, "segregation_energy_eV": {"from the interior of Si": 0.03, "from the interior of SiO₂": null}, "potential_step_eV": 0.0, "neighbours_at_the_interface": "9 Si at 2.34 to 2.76 Å"}, "sites": [{"relaxed_in": "r2SCAN", "place": "the interior of Si", "sort": "as an interstitial", "height_over_the_boundary_A": -16.7, "neighbours": "10 Si at 2.39 to 2.73 Å", "moment_muB": {"r2SCAN": 2.0}, "counts_as_the_interface": false, "energy_eV": {"r2SCAN": -0.02}}, {"relaxed_in": "r2SCAN", "place": "the interior of Si", "sort": "as an interstitial", "height_over_the_boundary_A": -14.7, "neighbours": "10 Si at 2.39 to 2.73 Å", "moment_muB": {"r2SCAN": 2.0}, "counts_as_the_interface": false, "energy_eV": {"r2SCAN": -0.02, "HSE06": -0.01}}, {"relaxed_in": "r2SCAN", "place": "the interface", "sort": "as an interstitial", "height_over_the_boundary_A": -3.2, "neighbours": "9 Si at 2.32 to 2.73 Å", "moment_muB": {"r2SCAN": 2.0}, "counts_as_the_interface": true, "energy_eV": {"r2SCAN": 0.06}, "potential_step_eV": {"r2SCAN": -0.02}}, {"relaxed_in": "r2SCAN", "place": "the interface", "sort": "as an interstitial", "height_over_the_boundary_A": -3.2, "neighbours": "9 Si at 2.37 to 2.74 Å", "moment_muB": {"r2SCAN": 2.0}, "counts_as_the_interface": true, "energy_eV": {"r2SCAN": 0.03, "HSE06": 0.05}, "potential_step_eV": {"r2SCAN": -0.01, "HSE06": 0.0}}, {"relaxed_in": "r2SCAN", "place": "the interface", "sort": "as an interstitial", "height_over_the_boundary_A": -3.2, "neighbours": "9 Si at 2.39 to 2.77 Å", "moment_muB": {"r2SCAN": 2.0}, "counts_as_the_interface": true, "energy_eV": {"r2SCAN": 0.11}, "potential_step_eV": {"r2SCAN": -0.06}}, {"relaxed_in": "r2SCAN", "place": "the interface", "sort": "as an interstitial", "height_over_the_boundary_A": -3.1, "neighbours": "9 Si at 2.35 to 2.76 Å", "moment_muB": {"r2SCAN": 2.0}, "counts_as_the_interface": true, "energy_eV": {"r2SCAN": 0.0, "HSE06": 0.0}, "potential_step_eV": {"r2SCAN": 0.0, "HSE06": 0.01}}, {"relaxed_in": "r2SCAN", "place": "the interior of SiO₂", "sort": "in place of O", "height_over_the_boundary_A": 5.8, "neighbours": "1 O at 2.11 Å and 2 Si at 2.19 to 2.27 Å", "replaces_atom": 174, "moved_off_that_site_A": 1.1, "moment_muB": {"r2SCAN": 2.0}, "counts_as_the_interface": false, "energy_eV": {"r2SCAN": 2.18}, "raises_the_upper_ends_levels_against_the_lowers_by_eV": {"r2SCAN": 0.22}}, {"relaxed_in": "r2SCAN", "place": "the interior of SiO₂", "sort": "as an interstitial", "height_over_the_boundary_A": 9.7, "neighbours": "1 O at 2.20 Å", "moment_muB": {"r2SCAN": 4.1}, "counts_as_the_interface": false, "energy_eV": {"r2SCAN": 2.95}, "raises_the_upper_ends_levels_against_the_lowers_by_eV": {"r2SCAN": -1.12}}, {"relaxed_in": "r2SCAN", "place": "the interior of SiO₂", "sort": "as an interstitial", "height_over_the_boundary_A": 10.2, "neighbours": "1 O at 2.26 Å", "moment_muB": {"r2SCAN": 4.1}, "counts_as_the_interface": false, "energy_eV": {"r2SCAN": 2.97}, "raises_the_upper_ends_levels_against_the_lowers_by_eV": {"r2SCAN": -1.14}}], "change_in_an_electrons_potential_energy": {"about": "In r²SCAN, with the dopant on that lowest site: the median over the other atoms in slices of 4 Å, against the deep atoms of Si.", "height_over_the_boundary_A": [-29, -25, -21, -18, -14, -10, -6, -2, 2, 6, 10, 14], "eV": [0.0, 0.0, 0.0, 0.0, 0.0, 0.0, -0.02, -0.04, 0.0, 0.0, 0.0, 0.0]}, "why_null": ["For r²SCAN's segregation energy from SiO₂, HSE06's segregation energy from SiO₂, r²SCAN's partition energy, HSE06's partition energy and the lower density's energy from SiO₂: inside SiO₂ the dopant trades charge with Si, so that its energy there is largely that of charging the slab, and depends on its depth."], "structures": {"about": "Cartesian positions in Å, both relaxed in r²SCAN. The doped one has the lowest site at the interface, and began from PET-MAD's relaxed structure. Atoms count from 1.", "cell": [[6.668, 0.0, 0.0], [0.0, 9.4299, 0.0], [0.0, 0.0, 60.9979]], "boundary_z": 37.82, "held_atoms": [91, 92, 93, 94, 95, 96, 97, 98, 99, 100, 101, 102, 118, 120, 124, 126, 127, 128, 129, 130, 133, 145, 156, 165], "clean": ["Si 0.567 1.468 48.106", "Si 3.583 3.421 53.250", "Si 2.363 8.650 47.657", "Si 4.360 9.141 45.310", "Si 5.279 6.269 39.639", "Si 2.171 5.567 36.552", "Si 3.274 2.391 34.633", "Si 5.557 3.110 34.696", "Si 3.353 0.015 34.574", "Si 1.094 6.248 34.591", "Si 5.528 5.514 34.767", "Si 1.155 8.598 34.629", "Si 2.209 3.135 32.686", "Si 4.441 6.265 32.781", "Si 4.466 8.627 32.688", "Si 2.220 5.480 32.687", "Si 0.011 0.001 32.736", "Si 6.649 2.363 32.731", "Si 5.549 5.493 30.831", "Si 5.548 3.136 30.798", "Si 1.115 8.644 30.801", "Si 1.103 6.286 30.785", "Si 3.342 9.411 30.773", "Si 3.331 2.338 30.779", "Si 4.442 6.275 28.891", "Si 4.449 8.631 28.855", "Si 0.001 9.424 28.873", "Si 2.218 3.134 28.862", "Si 2.218 5.494 28.866", "Si 6.663 2.351 28.872", "Si 3.331 2.349 26.940", "Si 5.553 3.135 26.946", "Si 3.334 9.421 26.936", "Si 1.108 6.279 26.943", "Si 5.553 5.492 26.959", "Si 1.111 8.637 26.946", "Si 2.220 3.136 25.016", "Si 4.443 6.279 25.029", "Si 4.444 8.636 25.014", "Si 2.220 5.494 25.019", "Si 6.666 9.423 25.021", "Si 6.665 2.350 25.020", "Si 5.554 5.494 23.101", "Si 5.554 3.136 23.095", "Si 1.110 8.638 23.095", "Si 1.109 6.280 23.094", "Si 3.332 9.423 23.091", "Si 3.332 2.350 23.093", "Si 4.443 6.280 21.173", "Si 4.444 8.638 21.168", "Si 6.666 9.424 21.170", "Si 2.221 3.137 21.169", "Si 2.220 5.495 21.170", "Si 6.666 2.352 21.170", "Si 3.332 2.352 19.244", "Si 5.555 3.138 19.245", "Si 3.332 9.424 19.244", "Si 1.109 6.282 19.245", "Si 5.555 5.495 19.247", "Si 1.110 8.639 19.245", "Si 2.221 3.139 17.319", "Si 4.444 6.282 17.321", "Si 4.444 8.639 17.319", "Si 2.221 5.496 17.320", "Si 6.666 9.426 17.320", "Si 6.666 2.353 17.320", "Si 5.555 5.497 15.396", "Si 5.555 3.140 15.395", "Si 1.110 8.640 15.395", "Si 1.110 6.283 15.395", "Si 3.333 9.426 15.395", "Si 3.333 2.354 15.395", "Si 4.444 6.284 13.471", "Si 4.444 8.641 13.470", "Si 6.667 9.427 13.471", "Si 2.222 3.140 13.470", "Si 2.222 5.498 13.471", "Si 6.667 2.355 13.471", "Si 3.334 2.355 11.547", "Si 5.555 3.142 11.547", "Si 3.333 9.428 11.547", "Si 1.110 6.285 11.547", "Si 5.556 5.499 11.547", "Si 1.111 8.642 11.547", "Si 2.221 3.143 9.626", "Si 4.444 6.286 9.626", "Si 4.446 8.642 9.626", "Si 2.223 5.499 9.626", "Si 6.666 9.430 9.626", "Si 0.001 2.356 9.626", "Si 5.557 5.501 7.713", "Si 5.557 3.143 7.713", "Si 1.111 8.644 7.713", "Si 1.111 6.287 7.713", "Si 3.334 0.000 7.713", "Si 3.334 2.357 7.713", "H 4.857 5.996 6.500", "H 6.257 2.648 6.500", "H 0.411 9.139 6.500", "H 1.811 5.792 6.500", "H 4.034 8.935 6.500", "H 2.634 2.852 6.500", "Si 6.418 1.852 45.154", "Si 0.259 4.402 48.715", "Si 2.346 7.737 43.420", "Si 0.923 7.784 38.429", "Si 4.346 6.399 36.691", "Si 4.501 8.812 36.525", "Si 3.590 4.908 43.981", "Si 5.688 4.008 41.790", "Si 1.596 2.778 43.025", "Si 2.206 3.159 36.647", "Si 0.143 9.240 36.651", "Si 5.937 0.711 50.585", "Si 6.625 2.201 36.651", "Si 3.734 1.757 40.960", "Si 3.093 8.274 40.574", "Si 1.174 1.818 52.686", "Si 0.315 7.496 45.558", "Si 0.372 7.428 51.647", "Si 2.491 6.385 49.655", "Si 5.752 4.823 45.959", "Si 5.042 5.104 50.980", "Si 3.822 0.589 52.675", "Si 3.871 2.070 37.960", "H 0.418 1.732 53.941", "H 3.541 4.177 54.505", "H 4.339 8.832 53.365", "H 0.593 7.793 53.045", "O 2.201 0.548 52.576", "O 5.015 1.116 44.850", "O 0.981 3.002 48.362", "O 2.069 3.185 52.666", "O 5.935 1.126 49.021", "O 5.844 4.786 47.569", "O 6.095 4.271 50.087", "O 3.858 0.455 37.638", "O 2.616 3.622 43.957", "O 5.730 4.968 40.485", "O 2.706 6.184 43.600", "O 0.297 1.226 46.535", "O 1.432 5.500 48.815", "O 6.576 8.674 50.731", "O 1.759 0.462 48.503", "O 5.826 6.357 51.617", "O 5.037 2.548 41.501", "O 6.431 7.404 39.507", "O 0.169 1.768 51.427", "O 3.801 5.553 50.061", "O 0.154 5.900 45.423", "O 2.452 1.995 41.908", "O 3.427 9.274 46.617", "O 2.141 8.436 39.276", "O 6.182 3.418 45.329", "O 4.240 5.125 45.458", "O 4.500 4.187 52.180", "O 5.511 8.101 45.724", "O 1.756 6.862 51.020", "O 5.438 2.569 37.777", "O 0.974 8.060 44.201", "O 3.535 8.634 44.030", "O 4.030 6.973 40.387", "O 2.147 8.062 41.863", "O 1.219 7.853 46.839", "O 4.214 1.937 53.514", "O 4.800 4.745 42.921", "O 0.532 3.767 42.305", "O 4.002 0.166 40.816", "O 3.408 2.334 39.487", "O 2.989 7.616 48.728", "O 1.357 6.344 37.779", "O 4.891 5.794 38.137", "O 4.431 0.701 51.171", "O 0.819 1.691 43.951"], "doped": ["Si 0.570 1.469 48.106", "Si 3.583 3.422 53.251", "Si 2.369 8.651 47.654", "Si 4.365 9.138 45.311", "Si 5.282 6.264 39.630", "Si 2.165 5.555 36.535", "Si 3.322 2.392 34.596", "Si 5.578 3.139 34.690", "Si 3.360 0.000 34.560", "Si 1.083 6.239 34.580", "Si 5.515 5.530 34.751", "Si 1.147 8.586 34.619", "Si 2.204 3.144 32.674", "Si 4.431 6.270 32.763", "Si 4.450 8.628 32.669", "Si 2.208 5.486 32.676", "Si -0.012 0.002 32.718", "Si 6.618 2.375 32.703", "Si 5.542 5.502 30.816", "Si 5.533 3.147 30.765", "Si 1.111 8.654 30.792", "Si 1.096 6.294 30.773", "Si 3.337 9.415 30.756", "Si 3.316 2.338 30.767", "Si 4.436 6.281 28.874", "Si 4.444 8.637 28.838", "Si -0.003 9.428 28.861", "Si 2.212 3.141 28.848", "Si 2.210 5.501 28.854", "Si 6.658 2.354 28.851", "Si 3.325 2.356 26.924", "Si 5.548 3.141 26.927", "Si 3.329 9.428 26.921", "Si 1.104 6.285 26.928", "Si 5.548 5.498 26.943", "Si 1.106 8.642 26.933", "Si 2.216 3.142 25.000", "Si 4.440 6.285 25.012", "Si 4.441 8.642 24.999", "Si 2.216 5.500 25.003", "Si 6.664 9.429 25.006", "Si 6.661 2.356 25.003", "Si 5.551 5.500 23.084", "Si 5.552 3.142 23.078", "Si 1.107 8.644 23.080", "Si 1.107 6.286 23.079", "Si 3.330 9.429 23.075", "Si 3.329 2.357 23.076", "Si 4.442 6.286 21.157", "Si 4.442 8.643 21.151", "Si 6.665 9.430 21.154", "Si 2.219 3.143 21.151", "Si 2.218 5.501 21.153", "Si 6.664 2.357 21.153", "Si 3.331 2.358 19.227", "Si 5.554 3.143 19.227", "Si 3.332 9.430 19.226", "Si 1.109 6.287 19.228", "Si 5.553 5.501 19.230", "Si 1.108 8.644 19.228", "Si 2.221 3.144 17.302", "Si 4.444 6.287 17.304", "Si 4.443 8.644 17.302", "Si 2.220 5.501 17.303", "Si 6.666 9.430 17.303", "Si 6.666 2.358 17.302", "Si 5.555 5.501 15.378", "Si 5.556 3.144 15.377", "Si 1.110 8.645 15.377", "Si 1.110 6.287 15.377", "Si 3.333 9.430 15.377", "Si 3.332 2.358 15.377", "Si 4.445 6.287 13.453", "Si 4.444 8.645 13.452", "Si 6.667 9.431 13.452", "Si 2.222 3.144 13.452", "Si 2.221 5.501 13.452", "Si 6.667 2.358 13.452", "Si 3.334 2.358 11.528", "Si 5.556 3.144 11.528", "Si 3.333 9.431 11.528", "Si 1.111 6.287 11.528", "Si 5.557 5.501 11.529", "Si 1.111 8.644 11.529", "Si 2.222 3.144 9.607", "Si 4.444 6.288 9.607", "Si 4.446 8.644 9.607", "Si 2.224 5.501 9.607", "Si 6.667 9.431 9.607", "Si 0.001 2.357 9.607", "Si 5.557 5.501 7.693", "Si 5.557 3.143 7.693", "Si 1.111 8.644 7.693", "Si 1.111 6.287 7.693", "Si 3.334 0.000 7.693", "Si 3.334 2.357 7.693", "H 4.857 5.996 6.480", "H 6.257 2.648 6.480", "H 0.411 9.139 6.480", "H 1.811 5.792 6.480", "H 4.034 8.935 6.480", "H 2.634 2.852 6.480", "Si 6.426 1.849 45.147", "Si 0.258 4.400 48.712", "Si 2.348 7.736 43.415", "Si 0.938 7.762 38.417", "Si 4.339 6.402 36.683", "Si 4.499 8.816 36.518", "Si 3.597 4.906 43.967", "Si 5.691 4.003 41.775", "Si 1.600 2.773 43.014", "Si 2.172 3.149 36.653", "Si 0.145 9.241 36.670", "Si 5.938 0.712 50.585", "Si 6.647 2.195 36.679", "Si 3.733 1.757 40.941", "Si 3.104 8.266 40.570", "Si 1.174 1.818 52.686", "Si 0.320 7.493 45.553", "Si 0.372 7.428 51.647", "Si 2.488 6.385 49.653", "Si 5.757 4.818 45.951", "Si 5.040 5.104 50.979", "Si 3.822 0.589 52.675", "Si 3.848 2.054 37.938", "H 0.418 1.732 53.941", "H 3.541 4.177 54.505", "H 4.339 8.833 53.365", "H 0.593 7.793 53.045", "O 2.201 0.548 52.576", "O 5.025 1.109 44.844", "O 0.986 3.001 48.368", "O 2.069 3.185 52.666", "O 5.937 1.126 49.020", "O 5.843 4.772 47.561", "O 6.092 4.272 50.083", "O 3.830 0.439 37.632", "O 2.623 3.619 43.941", "O 5.739 4.958 40.466", "O 2.712 6.183 43.588", "O 0.303 1.232 46.533", "O 1.426 5.504 48.812", "O 6.576 8.675 50.732", "O 1.761 0.460 48.501", "O 5.826 6.357 51.617", "O 5.036 2.546 41.485", "O 6.433 7.398 39.487", "O 0.169 1.769 51.427", "O 3.797 5.551 50.061", "O 0.164 5.895 45.426", "O 2.453 1.988 41.894", "O 3.439 9.278 46.623", "O 2.157 8.402 39.267", "O 6.186 3.416 45.312", "O 4.247 5.123 45.443", "O 4.500 4.187 52.180", "O 5.513 8.093 45.721", "O 1.756 6.862 51.019", "O 5.409 2.562 37.742", "O 0.971 8.052 44.189", "O 3.531 8.633 44.037", "O 4.048 6.967 40.402", "O 2.155 8.069 41.859", "O 1.229 7.858 46.827", "O 4.214 1.937 53.514", "O 4.804 4.745 42.903", "O 0.533 3.759 42.295", "O 4.005 0.167 40.794", "O 3.404 2.335 39.468", "O 2.989 7.615 48.726", "O 1.354 6.318 37.772", "O 4.874 5.795 38.132", "O 4.432 0.701 51.171", "O 0.829 1.687 43.945", "Fe 1.121 1.571 34.661"]}, "run_times": ["r²SCAN relaxation in our DFT code, 50 runs (174 to 348 atoms): 93 to 4,632 s each on 16 vCPUs (AMD EPYC).", "search of the dopant's sites with the learned potential PET-MAD (174 atoms): 650 s on 16 vCPUs (Intel Xeon).", "r²SCAN single point in our DFT code, 12 runs (2 to 348 atoms): 4 to 243 s each on 16 vCPUs (AMD EPYC).", "run in our DFT code that needed a larger machine (175 atoms): 3,022 s on 16 vCPUs (AMD EPYC).", "r²SCAN relaxation in our DFT code, 3 runs (175 to 349 atoms): 504 to 2,332 s each on 32 vCPUs (AMD EPYC).", "r²SCAN single point in our DFT code, 11 runs (174 to 349 atoms): 288 to 1,406 s each on 32 vCPUs (AMD EPYC).", "HSE06 single point in our DFT code, 4 runs (174 to 175 atoms): 160 to 216 s each on 32 vCPUs (AMD EPYC).", "HSE06 single point in our DFT code, 3 runs (175 atoms): 356 to 562 s each on 60 vCPUs (Intel Xeon).", "HSE06 single point in our DFT code (174 atoms): 115 s on 16 vCPUs (AMD EPYC).", "r²SCAN band edges of a bulk crystal in our DFT code, 2 runs (2 atoms): 4 to 5 s each on 16 vCPUs (AMD EPYC).", "HSE06 band edges of a bulk crystal in our DFT code (2 atoms): 6 s on 16 vCPUs (AMD EPYC)."]}